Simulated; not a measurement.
{"formula": "NaYGeO4", "space_group": "Pnma", "property": "band gap", "method": {"name": "HSE06, without phonons or spin–orbit coupling, but for the values that name the coupling", "program": "dft"}, "notes": ["Coordinates of k are in the reciprocal axes of the conventional cell."], "values": {"band_gap_eV": 5.54, "gap_type": "indirect", "valence_top_at": "zone-boundary point k = (0.5, 0, 0.5)", "conduction_bottom_at": "Γ", "least_direct_gap_eV": 5.7, "least_direct_gap_at": "Γ", "band_gap_with_spin_orbit_eV": 5.54}, "structure": {"cell": {"a": 11.407, "b": 6.445, "c": 5.262}, "sites": [["Na", "4a", 0, 0, 0], ["Y", "4c", 0.2226, 0.25, 0.4979], ["Ge", "4c", 0.4037, 0.25, 0.0569], ["O", "4c", 0.0461, 0.25, 0.3226], ["O", "4c", 0.3906, 0.25, 0.7297], ["O", "8d", 0.1726, 0.5423, 0.7098]], "relaxed_in": "r²SCAN", "starting_structure": "a calculated one from the Materials Project"}, "ground_state": {"method": "r²SCAN", "program": "dft", "energy_above_hull_meV_per_atom": 0, "band_gap_eV": 4.42, "magnetic_order": "none"}, "notes_on_the_results": {"notes": ["Spin–orbit coupling doesn't change the gap in r²SCAN on this structure, and so is taken not to change HSE06's."], "on_the_method": {"known_error": "In our tests on crystals other than halides to which it gave 4 to 6 eV, HSE06 missed 14 measured band gaps by 0.4 eV on average, nearly always too narrow, and 28 edges of absorption by as much, either way."}}, "run_times": {"this_property": ["HSE06 single point with band energies (28 atoms, 18 k-points, bands at 6 k-points): 34 s on 16 vCPUs (AMD EPYC).", "r²SCAN+SOC single point with band energies (28 atoms, 24 k-points, with a search for the band edges over many further k-points): 26 s on 16 vCPUs (AMD EPYC).", "Together these used 16 vCPU-minutes.", "Of these, the runs added for a study of the band edges with spin–orbit coupling (methods run: r²SCAN+SOC) used 6.9 vCPU-minutes.", "A calculation may also rest on runs that weren't added for it."]}}